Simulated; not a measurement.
{"formula": "Na3Mn(CO3)(PO4)", "space_group": "P2_1/m", "property": "magnetic ground state among collinear orders", "method": {"name": "r²SCAN+U (U = 1.7 eV on Mn)", "program": "dft", "known_error": "On oxides and halides with a U in our tests, it told rightly whether a magnet has a net moment or is an antiferromagnet in 158 of 184, missed measured ordered moments by 0.3 μB on average, and gave an order to 10 of 11 that really have none. Its competing phases and elements may have used one too. Put on one zero, their energies agreed within 0.13 meV per atom in nine of ten, but about one magnetic run in fifty ended in another state."}, "notes": ["The moments are spins alone, and a site's is that within a sphere whose radius is about 0.4 of its atom's shortest bond.", "In our tests on oxides of divalent Mn or Ni, the gap in r²SCAN with a U was mostly too narrow, by up to 1.8 eV."], "caution": "Some of these results are doubtful; see the notes after them.", "structure": {"cell": {"a": 5.116, "b": 6.726, "c": 8.972, "beta": 90.33}, "sites": [["Na", "2e", 0.2394, 0.25, 0.4174], ["Na", "4f", 0.247, 0.5005, 0.7579], ["Mn", "2e", 0.7771, 0.25, 0.8626], ["C", "2e", 0.7371, 0.25, 0.5611], ["P", "2e", 0.3004, 0.25, 0.0897], ["O", "2e", 0.1779, 0.25, 0.9326], ["O", "2e", 0.5301, 0.25, 0.6427], ["O", "2e", 0.6019, 0.25, 0.0728], ["O", "2e", 0.7176, 0.25, 0.4183], ["O", "2e", 0.9639, 0.25, 0.6246], ["O", "4f", 0.2186, 0.0661, 0.1813]], "relaxed_in": "r²SCAN+U (U = 1.7 eV on Mn)", "starting_structure": "a measured one from the Crystallography Open Database"}, "values": {"magnetic_order": "antiferromagnetic", "kind_of_order_is_decided_in_this_method": true, "net_moment_μB_per_formula_unit": 0.0, "site_moments_μB": {"Mn": [4.2, -4.2]}, "list_of_orders": [{"order": "the ground state's order (spins opposed in half of the Mn–Mn pairs at 4.75 Å, half at 5.05 Å, all at 5.12 Å and half at 7.68 Å)", "energy_meV_per_magnetic_atom": -2.4}, {"order": "spins opposed in none of the Mn–Mn pairs at 4.75 Å, all at 5.05 Å, all at 5.12 Å and none at 7.68 Å", "energy_meV_per_magnetic_atom": -1.9}, {"order": "spins opposed in none of the Mn–Mn pairs at 4.75 Å, all at 5.05 Å, all at 5.12 Å and all at 7.68 Å", "energy_meV_per_magnetic_atom": -1.9}, {"order": "spins opposed in half of the Mn–Mn pairs at 4.75 Å, half at 5.05 Å, none at 5.12 Å and half at 7.68 Å", "energy_meV_per_magnetic_atom": -1.4}, {"order": "spins opposed in all of the Mn–Mn pairs at 4.75 Å, none at 5.05 Å, all at 5.12 Å and all at 7.68 Å", "energy_meV_per_magnetic_atom": -1.0}, {"order": "parallel spins", "energy_meV_per_magnetic_atom": 0}]}, "ground_state": {"method": "r²SCAN+U", "program": "dft", "energy_above_hull_meV_per_atom": 0}, "notes_on_the_results": {"notes": ["By their coarse meshes of k-points, the list's energies can be several meV off.", "Spins are opposed in half of the Mn–Mn pairs at 4.75 Å and in half at 5.05 Å. The spins form alternating (110) layers, 4.1 Å apart.", "This is the lowest state found from ten collinear starts. The list's distances and energies, per Mn, are from rougher runs with fewer k-points, on the structure relaxed from parallel spins. With the full k-points, and relaxed only where that promised a gain, this state lies 2.4 meV per Mn below parallel spins. Relaxing this order promised next to no gain, so its structure is the one to which the parallel start relaxed. The list leaves out further states, from −1.0 up."]}}